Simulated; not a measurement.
{"formula": "VMnFe2", "space_group": "F-43m", "property": "Bader charges", "method": {"name": "r²SCAN, with Bader's analysis of the density", "program": "our DFT code", "known_error": "In our tests on over 100 crystals, our DFT code's and VASP's mean charges of an element differed by 0.01 e in the median, and by about 0.3 e at most, in perchlorates, where our DFT code's match a calculation with all the electrons."}, "notes": ["Sites are numbered by element in the order of the structure's list, and are given only where an element's atoms differ by 0.05 e or more.", "A Bader charge is not an oxidation state: in a salt it's usually smaller, and in an alloy it also counts how the atoms share the space.", "Our own script averages the atoms' charges, and gives any maximum of the density on a bond between two like atoms of a non-metal or metalloid to those atoms.", "Electrons between the atoms, as in an electride, count as an atom's unless the density has a maximum there.", "The remaining notes are on the crystal's structure and ground state.", "r²SCAN puts the magnetic metals Cr, Fe and Co too low in energy beside many of their compounds, so one that has been made can seem unstable, most of all where that element is among its competing phases.", "r²SCAN can give a metal moments that are too large, or that the real one lacks, and can choose the wrong order."], "structure": {"cell": {"a": 5.817}, "sites": [["V", "4a", 0, 0, 0], ["Mn", "4c", 0.25, 0.25, 0.25], ["Fe", "4b", 0.5, 0.5, 0.5], ["Fe", "4d", 0.75, 0.75, 0.75]], "relaxed_in": "r²SCAN", "starting_structure": "a calculated one from the Open Quantum Materials Database"}, "values": {"mean_charges_e": {"V": 0.77, "Mn": -0.11, "Fe": -0.33}, "charges_of_unlike_sites_e": {"Fe1": -0.29, "Fe2": -0.37}, "mean_basin_volumes_Å3": {"V": 10.6, "Mn": 12.6, "Fe": 13.0}}, "ground_state": {"method": "r²SCAN", "program": "our DFT code", "energy_above_hull_meV_per_atom": 63, "magnetic_order": "ferrimagnetic"}, "run_times": {"this_property": ["Our DFT code, r²SCAN single point with Bader charges (4 atoms, 16×16×16 k-mesh, spin-polarised): 98 s on 4 vCPUs (Intel Xeon)."]}}